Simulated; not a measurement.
{"formula": "LiDyZrS4", "space_group": "Imma", "property": "orbital make-up of the electronic states", "method": {"name": "r²SCAN, with Löwdin's projections of the states", "program": "our DFT code", "known_error": "In our tests on 61 crystals, our DFT code and VASP agreed within 0.05 eV on a centre and 1 point on a share nine times in ten, but another choice of orbitals often changes a share by 10 to 60% of itself, and typically moves a centre by 0.1 eV, or by 0.3 for an early metal's d and 0.7 for a metal's p."}, "notes": ["Our DFT code projects the states on free atoms' orbitals, made orthogonal by Löwdin's method, and our own script averages over energy, so counts and shares are approximate.", "A shell's centre is the mean energy of the middle 80% of its filled states, over all its element's atoms, and its marks are the means around their 10% and 90% points. Its count includes its share of the bonds, so a formally empty shell has one too.", "Energies are from the valence-band top, and states are counted down to −17 eV. A shell may have gaps between its marks, so its centre is a mean and needn't be a level. Weight in a distant band can pull a mark far out, and the centre too.", "The shares of the highest filled and the lowest empty state are means over any states that are degenerate with them. Those within 0.3 eV can differ, since a flatter band nearby can outweigh that state.", "The rest of the states lies in shells that aren't named, such as most elements' outer s, or in no orbital, as between the atoms. Most metals' empty p shells aren't projected on, so their neighbours' counts and shares take in part of that weight.", "The d shell of Dy is wide enough to take in part of the neighbours' states, so its weight in the filled states can be too high.", "The remaining notes are on the crystal's structure and ground state.", "Dy is calculated as trivalent, with its 4f electrons held in the core, so their moment and levels are left out. Its PAW file is pslibrary's, regenerated with an added f projector that was set by agreement with VASP.", "The gap in r²SCAN is typically 20 to 30% too narrow, by our tests."], "structure": {"cell": {"a": 7.561, "b": 7.858, "c": 10.942}, "sites": [["Li", "4e", 0, 0.25, 0.6213], ["Dy", "4a", 0, 0, 0], ["Zr", "4c", 0.25, 0.25, 0.25], ["S", "8h", 0, 0.0232, 0.2496], ["S", "8i", 0.2459, 0.25, 0.016]], "relaxed_in": "r²SCAN", "starting_structure": "a calculated one from the Alexandria database"}, "values": {"filled_shells": {"Dy 5d": {"electrons_per_atom": 1.8, "centre_eV": null, "lower_mark_eV": null, "upper_mark_eV": -1.1}, "Zr 4d": {"electrons_per_atom": 2.5, "centre_eV": null, "lower_mark_eV": null, "upper_mark_eV": -1.5}, "S 3p": {"electrons_per_atom": 4.8, "centre_eV": -1.9, "lower_mark_eV": -3.2, "upper_mark_eV": -0.6}}, "shares_within_0.3_eV_of_the_valence_band_top_percent": {"S 3p": 95, "Zr 4d": 2, "Dy 5d": 1, "the rest": 2}, "shares_within_0.3_eV_of_the_conduction_band_bottom_percent": {"Zr 4d": 72, "Dy 5d": 11, "S 3p": 10, "the rest": 6}, "shares_of_the_highest_filled_state_percent": {"S 3p": 99, "the rest": 1}, "shares_of_the_lowest_empty_state_percent": {"Zr 4d": 71, "Dy 5d": 19, "S 3p": 5, "the rest": 5}}, "ground_state": {"method": "r²SCAN", "program": "our DFT code", "energy_above_hull_meV_per_atom": 4, "magnetic_order_without_4f_moments": "none"}, "notes_on_the_results": {"notes": ["Part of Dy 5d lies far down, among the s bands, which pull its lower mark down to −11.6 eV, and can pull its centre too, which comes out at −3.30 eV, so neither is given as a value.", "Part of Zr 4d lies far down, among the s bands, which pull its lower mark down to −9.5 eV, and can pull its centre too, which comes out at −3.07 eV, so neither is given as a value."]}, "run_times": {"this_property": ["Our DFT code, r²SCAN single point with density of states (14 atoms, 5×5×5 k-mesh, 10×10×10 k-mesh for the density of states): 43 s on 16 vCPUs (Intel Xeon)."]}}